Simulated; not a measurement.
{"material": "amorphous Al₆₃Zr₂₇Hf₁₀ oxide", "nominal_atomic_percent": {"Al": 23.46, "Hf": 3.72, "O": 62.76, "Zr": 10.06}, "how_its_cells_were_made": "The learned potential PET-MAD-S 1.6 cooled 6 melts of about 102 atoms (starting temperature 3600 to 4300 K) at 79 to 94 K/ps, with its pressure corrected to DFT's, to 45% of their starting temperature, and then to 300 K in a few ps. VASP, in r²SCAN+rVV10 without spin, then relaxed each glass's atoms and volume at 0 K. Springs kept the hot anions from pairing. So fast a quench leaves more disorder than a real glass has, and the composition may really crystallise or unmix.", "cell": "Number 1 of 6. One cell's values scatter about the glass's.", "atoms_in_the_cell": {"Al": 24, "Hf": 4, "O": 64, "Zr": 10}, "structure": {"method": "A learned potential's quench, last relaxed in r²SCAN+rVV10 by our DFT code.", "cubic_cell_side_angstrom": 10.363, "positions_angstrom": {"Al": [[9.28, 4.24, 6.65], [9.34, 0.89, 9.89], [8.72, 8.2, 9.49], [4.75, 1.49, 0.13], [7.06, 2.97, 9.28], [0.34, 1.97, 7.45], [1.98, 7.4, 4.96], [0.35, 9.48, 1.32], [10.25, 1.6, 2.12], [7.84, 3.09, 3.6], [2.41, 2.63, 2.65], [0.42, 3.02, 4.91], [2.96, 10.35, 2.37], [9.46, 7.05, 7.18], [5.05, 7.51, 3.88], [6.58, 0.05, 8.51], [6.24, 3.66, 6.25], [7.34, 5.85, 9.64], [0.05, 5.83, 3.62], [3.79, 7.86, 8.57], [8.61, 0.75, 6.54], [0.46, 0.09, 4.34], [4.37, 8.97, 6.17], [7.19, 0.93, 1.96]], "Hf": [[5.85, 8.56, 0.82], [2.93, 6.92, 1.6], [10.36, 5.09, 0.19], [3.92, 1.89, 7.46]], "O": [[9.55, 2.46, 3.59], [8.13, 4.28, 9.77], [5.87, 3.03, 7.9], [10.07, 8.27, 8.3], [9.32, 9.94, 5.39], [7.26, 4.65, 2.93], [1.28, 6.51, 0.56], [5.34, 5.19, 5.81], [1.5, 9.18, 4.99], [8.86, 6.68, 0.19], [7.66, 1.3, 9.22], [7.93, 6.94, 8.32], [3.24, 1.31, 1.13], [7.42, 8.48, 2.07], [5.83, 9.0, 4.96], [1.61, 1.06, 3.09], [1.98, 1.32, 8.02], [3.67, 2.62, 9.47], [2.43, 5.69, 5.58], [6.41, 6.28, 0.84], [4.22, 0.43, 3.46], [4.5, 8.24, 2.35], [6.74, 6.95, 3.98], [6.49, 2.41, 2.61], [7.62, 4.79, 6.67], [1.63, 6.64, 3.35], [9.97, 5.45, 7.83], [0.73, 1.34, 5.63], [9.85, 4.7, 4.92], [3.7, 7.81, 5.03], [7.02, 8.98, 9.49], [5.84, 0.27, 0.99], [9.76, 5.15, 2.11], [4.01, 3.35, 2.85], [3.87, 5.22, 0.72], [1.58, 4.31, 9.43], [3.11, 6.27, 8.44], [4.65, 2.69, 5.58], [0.75, 3.56, 6.68], [2.78, 8.88, 7.54], [4.26, 0.33, 6.24], [5.85, 5.64, 8.65], [7.08, 2.62, 5.09], [8.23, 7.56, 6.01], [9.97, 10.09, 2.81], [8.69, 1.51, 1.2], [1.89, 3.51, 4.11], [9.41, 9.44, 0.13], [9.35, 7.29, 3.55], [1.06, 3.09, 1.49], [2.02, 8.97, 1.72], [7.3, 0.26, 3.6], [9.83, 0.35, 7.87], [6.98, 0.25, 6.81], [9.01, 2.46, 6.75], [0.73, 7.25, 6.33], [3.29, 3.92, 7.33], [4.95, 0.61, 8.9], [10.21, 2.39, 9.22], [5.76, 3.1, 0.19], [4.37, 5.84, 3.25], [4.06, 8.03, 10.27], [5.19, 8.04, 7.46], [0.65, 0.74, 0.58]], "Zr": [[0.91, 9.38, 7.02], [1.73, 2.29, 10.01], [3.71, 4.44, 4.75], [6.57, 6.61, 6.71], [5.47, 4.32, 1.91], [4.19, 4.64, 9.12], [7.93, 8.75, 4.23], [5.62, 0.91, 4.69], [8.0, 6.43, 2.26], [1.66, 5.29, 7.4]]}}, "density": {"method": "The volume that VASP's r²SCAN+rVV10 gave after the learned potential's quench.", "known_error": "It was 4% from the measured density (root mean square) in 45 oxide glasses and dense films.", "g_per_cm3": 4.92}, "thermal_conductivity": {"method": "Calculated by the harmonic theory of Allen and Feldman, in r²SCAN+rVV10 without spin, by our plane-wave PAW DFT code. That relaxed the cell's atoms again at its volume, to 0.003 eV/Å, and found its force constants by perturbation theory, at 500 eV and Γ. They were interpolated to 4×4×4 wavevectors, with the long-ranged forces of the Born charges. A mode's diffusivity sums its couplings to the others by the heat flux, and we gave that sum's delta function a Gaussian's standard deviation of 1.4 meV, which is four spacings of the lower half of the modes. The modes have Bose–Einstein statistics, and the structure is frozen at every temperature. Anharmonicity, the long free paths of sound waves, any electrons' heat and a film's interfaces are left out.", "known_error": "It usually reads low, and it failed its check on films. For about 55 bulk oxide glasses at room temperature, it gave a median 0.8 of the measured value, and 0.65 to 1.1 for eight in ten. About a quarter of those were measured as diffusivities, which we multiplied by our own heat capacities. For 19 oxide and nitride films the median was 0.8 too, but that range was 0.5 to 1.6, and it predicted the changes between one laboratory's films no better than assuming none. In–Zn and In–Ga–Zn oxides read 0.45 to 0.75, and no oxide of Hf or Zr could be checked. Other temperatures are nearly unchecked, and the cold values can be much lower still, as Si₃N₄'s was at 100 K.", "at_300_k_w_per_m_k": 1.16, "along_x_y_and_z_at_300_k_w_per_m_k": [1.23, 1.15, 1.09], "by_temperature_w_per_m_k": {"100 K": 0.445, "150 K": 0.697, "200 K": 0.896, "250 K": 1.05, "300 K": 1.16, "400 K": 1.3, "500 K": 1.38, "600 K": 1.43}}, "dielectric_response": {"method": "Perturbation theory in r²SCAN+rVV10 by our DFT code, on a shifted 2×2×2 mesh, with the ions' part from the harmonic modes at Γ. One soft mode can dominate that part in a cell.", "known_error": "These weren't themselves checked against measurements. In 356 oxide cells both constants were a median 2% above those of a method in VASP, whose static constant erred by about 25% against measured oxides. That one was 1.6 to 1.8 times too high for five of nine films with much La or Zr, and only 0.4 to 0.6 of the four highest measured constants, those of Nb₂O₅, SrTa₂O₆, LaLuO₃ and a bismuth borate.", "electronic_dielectric_constant": 3.69, "static_dielectric_constant": 15.3, "mean_born_charges_e": {"Al": 2.96, "Hf": 4.92, "O": -2.16, "Zr": 4.79}}, "run_times": ["r²SCAN+rVV10 relaxation, perturbation theory with a field and Allen–Feldman sums in our DFT code (102 atoms): 443 s on 16 vCPUs (AMD EPYC)."]}